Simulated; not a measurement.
{"formula": "CuFeAlO4", "space_group": "P4_122", "property": "band gap", "method": {"name": "HSE06, without phonons or spin–orbit coupling", "program": "dft", "known_error": "In our tests on 44 magnetic insulators of 3d metals, HSE06 missed the measured gap, mostly an edge of absorption, by 0.7 eV on average, and was usually too wide."}, "notes": ["HSE06's band edges were sought on its k-mesh, at points where the ground state's bands lie at or near their edges, and where its own levels pointed to a narrower gap. So a place that symmetry doesn't fix is usually taken from those bands, and is only rough.", "HSE06 can hold up moments and open a false gap in a compound that is really a metal, as many with one d electron or a mixed valence are.", "Coordinates of k are in the reciprocal axes of the conventional cell.", "The remaining notes are on the crystal's structure and ground state.", "r²SCAN binds monovalent Cu in oxides too weakly against divalent Cu and the metal, by about 0.1 eV for each Cu atom in our test against measurement. So it makes Cu₂O unstable against CuO and Cu, though the real one is stable.", "r²SCAN+U can choose the wrong magnetic order, or give one to a crystal that really has none."], "caution": "The crystal's structure or ground state is in some doubt; see the notes after the results.", "structure": {"cell": {"a": 5.982, "c": 7.785}, "sites": [["Cu", "4c", 0.255, 0.255, 0.375], ["Fe", "4a", 0, 0.255, 0], ["Al", "4b", 0.5, 0.2557, 0], ["O", "8d", 0.0387, 0.263, 0.744], ["O", "8d", 0.2623, 0.4693, 0.9931]], "relaxed_in": "r²SCAN+U (U = 2.5 eV on Fe)", "starting_structure": "a calculated one from the Open Quantum Materials Database"}, "values": {"band_gap_eV": 2.36, "gap_type": "direct", "valence_top_at": "near k = (0, 0, 0.12)", "conduction_bottom_at": "near k = (0, 0, 0.12)", "least_direct_gap_eV": 2.36, "sizes_of_the_largest_moments_within_atomic_spheres_μB": {"Fe": 4.03, "Cu": 0.76, "O": 0.17}}, "ground_state": {"method": "r²SCAN+U", "program": "dft", "energy_above_hull_meV_per_atom": 87, "band_gap_eV": 0.0, "magnetic_order": "ferrimagnetic", "kind_of_order_is_decided_in_this_method": false}, "notes_on_the_results": {"notes": ["Both edges belong to the majority spin.", "The structure was relaxed as a metal's, since r²SCAN+U leaves it no gap.", "The remaining notes are on the crystal's structure and ground state.", "The magnetic order is undecided, since the lowest states are too close to rank with confidence.", "The gap depends on the order: in r²SCAN+U and on the same k-points, another state, with opposed spins and no net moment, has a gap of 0.35 eV.", "The crystal comes out as a metal with its U, which suits insulators: a U favours moments, and an order of charges or orbitals that would open a gap can be missed."]}, "run_times": {"this_property": ["HSE06 single point with band energies, 4 runs (28 atoms, 64 k-points, spin-polarised): from 3.0 min to 8.1 min (both of those: bands at 5 k-points) on 16 vCPUs (AMD EPYC), summing to 21 min."]}}